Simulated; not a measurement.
{"formula": "La2AuZn4Si3", "space_group": "P-4m2", "property": "relaxed structure and formation energy", "method": {"name": "r²SCAN", "program": "dft", "known_error": "On alloys and other crystals with few anions or none in our tests, it missed measured formation enthalpies by 0.05 eV per atom and volumes by 1.5% on average. Its competing phases and elements may have used any of our builds. Put on one zero, their energies agreed within 0.13 meV per atom in nine of ten, but about one magnetic run in fifty ended in another state."}, "notes": ["A learned potential took the relaxation's first steps, and DFT finished it. No distortion of lower symmetry was looked for, except any that an order of spins or orbitals brings, so the crystal may be unstable against one.", "The values with spin–orbit coupling rest on a further run, with no atom moved. All the others leave it out.", "The hull is built from a list of measured and predicted phases of these elements, in the same method. Most of those were relaxed by a learned potential and then loosely by DFT, which in a few left the potential's cell as it was.", "In our tests the cohesive energies of 22 transition metals missed by 0.4 eV per atom on average, and a compound carries its elements' errors in proportion.", "The states at the Fermi level are averaged over about 0.1 eV.", "A label such as Zn1 counts that element's sites, in the structure's order.", "The formation energy is relative to double hcp La, fcc Au, hcp Zn and diamond Si.", "Our list of phases has no other structure of this formula, so none was compared."], "structure": {"cell": {"a": 4.265, "c": 10.434}, "sites": [["La", "2g", 0, 0.5, 0.2525], ["Au", "1a", 0, 0, 0], ["Zn", "1c", 0.5, 0.5, 0.5], ["Zn", "1d", 0, 0, 0.5], ["Zn", "2g", 0, 0.5, 0.8654], ["Si", "1b", 0.5, 0.5, 0], ["Si", "2g", 0, 0.5, 0.6331]], "relaxed_in": "r²SCAN", "before_relaxation": {"source": "a calculated one from the Alexandria database", "space_group": "P-4m2", "cell": {"a": 4.27, "c": 10.561}, "sites": [["La", "2g", 0, 0.5, 0.2539], ["Au", "1a", 0, 0, 0], ["Zn", "1c", 0.5, 0.5, 0.5], ["Zn", "1d", 0, 0, 0.5], ["Zn", "2g", 0, 0.5, 0.8635], ["Si", "1b", 0.5, 0.5, 0], ["Si", "2g", 0, 0.5, 0.6339]]}}, "values": {"formation_energy_eV_per_atom": -0.529, "energy_above_hull_meV_per_atom": 49, "cohesive_energy_eV_per_atom": 3.65, "band_gap_eV": 0.0, "states_at_fermi_level_per_eV_per_atom": 0.22, "unenhanced_sommerfeld_coefficient_mJ_per_K2_per_mol_of_atoms": 0.53, "density_g_per_cm3": 7.18, "volume_Å3_per_atom": 18.98, "magnetic_order": "none", "formation_energy_with_spin_orbit_eV_per_atom": -0.536, "band_gap_with_spin_orbit_eV": 0.0, "states_at_fermi_level_with_spin_orbit_per_eV_per_atom": 0.23, "dimensions_of_bonding": 3, "is_polar": false, "nearest_neighbours_Å": {"Zn–Si": 2.42, "Au–Zn": 2.55, "La–Si": 3.24}, "neighbours": {"La": "6 Si (4 at 3.24 and 2 at 3.39 Å), 8 Zn (4 at 3.26 and 4 at 3.35 Å) and 2 Au at 3.39 Å [1 more Si at 3.97 Å]", "Au": "4 Zn at 2.55 Å, 4 Si at 3.02 Å and 4 La at 3.39 Å [distorted cuboctahedron]", "Zn1 and Zn2": "4 Si at 2.55 Å, 4 Zn at 3.02 Å and 4 La at 3.35 Å", "Zn3": "3 Si (1 at 2.42 and 2 at 2.55 Å), 2 Au at 2.55 Å and 4 La at 3.26 Å", "Si1": "4 Zn at 2.55 Å, 4 Au at 3.02 Å and 4 La at 3.39 Å [distorted cuboctahedron]", "Si2": "5 Zn (1 at 2.42 and 4 at 2.55 Å) and 4 La at 3.24 Å"}, "lowest_mixture_of_other_formulas": [{"formula": "La2AuSi3", "space_group": "Fmmm", "share_of_atoms": 0.459, "formation_energy_eV_per_atom": -0.906, "structure_is_from": "Alexandria"}, {"formula": "LaZn13", "space_group": "Fm-3c", "share_of_atoms": 0.329, "formation_energy_eV_per_atom": -0.249, "structure_is_from": "the Materials Project"}, {"formula": "LaAuZn4Si2", "space_group": "P4/mmm", "share_of_atoms": 0.188, "formation_energy_eV_per_atom": -0.426, "structure_is_from": "our own calculations"}, {"formula": "Si", "share_of_atoms": 0.024}], "energy_above_that_mixture_meV_per_atom": 49}, "notes_on_the_results": {"notes": ["No lower state came from starting with parallel spins."]}, "run_times": {"relaxation_and_ground_state": ["The learned potential PET-MAD, first guess at the structure, which DFT may not use (10 atoms): 12 s on 4 vCPUs (Intel Xeon).", "r²SCAN single point, 5 runs (10 atoms): from 20 s (192 k-points, light settings) to 43 s (486 k-points) on 4 vCPUs (Intel Xeon), summing to 2.3 min.", "r²SCAN relaxation (10 atoms, 196 k-points, 5 steps): 40 s on 4 vCPUs (Intel Xeon).", "r²SCAN relaxation (10 atoms, 486 k-points, 4 steps): 18 s on 16 vCPUs (Intel Xeon).", "r²SCAN single point with band energies (10 atoms, 256 k-points, bands at 126 k-points): 23 s on 16 vCPUs (Intel Xeon).", "r²SCAN single point with density of states (10 atoms, 147 k-points, 1,176-point k-mesh for the density of states): 37 s on 4 vCPUs (Intel Xeon).", "r²SCAN+SOC single point with density of states (10 atoms, 147 k-points, 1,176-point k-mesh for the density of states): 40 s on 16 vCPUs (Intel Xeon).", "Together these used 37 vCPU-minutes."]}}